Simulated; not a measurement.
{"formula": "CsAuBr2F", "space_group": "I4/mmm", "property": "relaxed structure and formation energy", "method": {"name": "r²SCAN+rVV10", "program": "dft"}, "notes": ["A learned potential took the relaxation's first steps, and DFT finished it. No distortion of lower symmetry was looked for, except any that an order of spins or orbitals brings, so the crystal may be unstable against one.", "The values with spin–orbit coupling rest on a further run, with no atom moved. All the others leave it out.", "The hull is built from a list of measured and predicted phases of these elements, in the same method. Most of those were relaxed by a learned potential and then loosely by DFT, which in a few left the potential's cell as it was.", "In our tests the cohesive energies of 22 transition metals missed by 0.4 eV per atom on average, and a compound carries its elements' errors in proportion.", "A label such as Au1 counts that element's sites, in the structure's order.", "The formation energy is relative to bcc Cs, fcc Au, solid Br₂ and F₂ molecules.", "Our list of phases has no other structure of this formula, so none was compared.", "Its two gaps alone don't show whether spin–orbit coupling has inverted the bands."], "caution": "Some of these results are doubtful; see the notes after them.", "structure": {"cell": {"a": 7.625, "c": 9.925}, "sites": [["Cs", "4d", 0, 0.5, 0.25], ["Au", "2a", 0, 0, 0], ["Au", "2b", 0, 0, 0.5], ["Br", "8h", 0.2319, 0.2319, 0], ["F", "4e", 0, 0, 0.2991]], "relaxed_in": "r²SCAN+rVV10", "before_relaxation": {"source": "a calculated one from the Open Quantum Materials Database", "space_group": "I4/mmm", "cell": {"a": 7.636, "c": 10.374}, "sites": [["Cs", "4d", 0, 0.5, 0.25], ["Au", "2a", 0, 0, 0], ["Au", "2b", 0, 0, 0.5], ["Br", "8h", 0.234, 0.234, 0], ["F", "4e", 0, 0, 0.3049]]}}, "values": {"formation_energy_eV_per_atom": -1.284, "energy_above_hull_meV_per_atom": 61, "cohesive_energy_eV_per_atom": 2.97, "band_gap_eV": 0.19, "gap_is_direct": false, "least_direct_gap_eV": 0.2, "density_g_per_cm3": 5.85, "volume_Å3_per_atom": 28.85, "magnetic_order": "none", "formation_energy_with_spin_orbit_eV_per_atom": -1.282, "band_gap_with_spin_orbit_eV": 0.13, "least_direct_gap_with_spin_orbit_eV": 0.15, "dimensions_of_bonding": 3, "is_polar": false, "nearest_neighbours_Å": {"Au–F": 1.99, "Au–Br": 2.5, "Cs–Br": 3.67}, "neighbours": {"Cs": "8 Br at 3.67 Å and 4 F at 3.84 Å [CsBr₈F₄ cuboctahedron]", "Au1": "4 Br at 2.50 Å [AuBr₄ square]", "Au2": "2 F at 1.99 Å (180° apart) and 4 Br at 2.89 Å [AuF₂Br₄ octahedron]", "Br": "2 Au at 2.50 and 2.89 Å (180° apart) and 4 Cs at 3.67 Å", "F": "1 Au at 1.99 Å and 4 Cs at 3.84 Å"}, "lowest_mixture_of_other_formulas": [{"formula": "CsAuBr3", "space_group": "I4/mmm", "share_of_atoms": 0.667, "formation_energy_eV_per_atom": -1.028, "structure_is_from": "the Materials Project"}, {"formula": "CsAuF4", "space_group": "Immm", "share_of_atoms": 0.267, "formation_energy_eV_per_atom": -1.991, "structure_is_from": "the Materials Project"}, {"formula": "CsF", "space_group": "Fm-3m", "share_of_atoms": 0.044, "formation_energy_eV_per_atom": -2.919, "structure_is_from": "the Materials Project"}, {"formula": "Au", "share_of_atoms": 0.022}], "energy_above_that_mixture_meV_per_atom": 61}, "notes_on_the_results": {"notes": ["With a gap as narrow as this crystal's, r²SCAN+rVV10 can put the wrong valley lowest, as it does in Ge.", "Through its 4 Br, Au1 shares corners with 4 Au (Au–Br–Au 180°). Through its 4 Br and 2 F, Au2 shares corners with 4 Au (Au–Br–Au 180°). That count leaves out Cs.", "No moments survive from a start with parallel spins.", "The band gap is indirect, from a point near k = (0.45, 0, 0) to the zone-boundary point k = (0.5, 0, 0.5). The least direct gap lies at a point near k = (0.48, 0, 0). Here k is in the reciprocal axes of the conventional cell.", "In r²SCAN+rVV10, a gap as narrow as this crystal's is often half the real one, or less."], "on_the_method": {"known_error": "On compounds with a large volume per atom in our tests, it missed measured formation enthalpies by 0.06 eV per atom and volumes by 1.7% on average. Its competing phases and elements may have used any of our builds. Put on one zero, their energies agreed within 0.13 meV per atom in nine of ten, but about one magnetic run in fifty ended in another state."}}, "run_times": {"relaxation_and_ground_state": ["The learned potential PET-MAD, first guess at the structure, which DFT may not use (10 atoms): 18 s on 4 vCPUs (AMD EPYC).", "r²SCAN+rVV10 single point, 6 runs (10 atoms): from 4 s (75 k-points) to 16 s (75 k-points, spin-polarised, light settings) on 4 vCPUs, summing to 72 s.", "r²SCAN+rVV10 relaxation (10 atoms, 75 k-points, 6 steps): 10 s on 16 vCPUs (Intel Xeon).", "r²SCAN+rVV10 single point with band energies, 2 runs (10 atoms, 72 k-points): 9 s (bands at 72 k-points) and 10 s (bands at 57 k-points) on 16 vCPUs (Intel Xeon).", "r²SCAN+rVV10 single point with band energies, 3 runs (10 atoms, 72 k-points): from 7 s (bands at 17 k-points) to 29 s (bands at 31 k-points) on 4 vCPUs, summing to 54 s.", "r²SCAN+rVV10+SOC single point with band energies, 2 runs (10 atoms, 75 k-points): 10 s (bands at 12 k-points) and 29 s (with a search for the band edges over many further k-points) on 16 vCPUs.", "Together these used 28 vCPU-minutes."]}}